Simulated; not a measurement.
{"formula": "Mg14ZnCrO16", "space_group": "Pmmm", "property": "effective masses", "method": {"name": "r²SCAN+U without spin–orbit coupling or phonons, as the bare bands' conductivity masses, averaged over each edge's carriers at 300 K", "program": "The DFT code and BoltzTraP2 26.3.1", "known_error": "We have no test on magnets, whose masses depend strongly on the functional and the U."}, "notes": ["A carrier's mass is the harmonic mean over directions.", "The distance to the next band is the least at one k-point, among the states within 0.1 eV of the edge.", "A density-of-states mass is that of one band with both spins which would hold as many carriers.", "The moments are held in their order, which a real crystal may have lost at 300 K. Another order, even of nearly the same energy, can halve or double a heavy mass.", "Values are capped at 50 mₑ. A heavier mass is only rough, and the interpolation's noise can make it far too light.", "The calculated cell is nearly 16 copies of a smaller one. That folds the bands, so the next band can be the same one, brought from another wavevector.", "These masses can depend strongly on the U, and with the same U two codes differed by a quarter in one of our tests. Real carriers in such a crystal may hop as small polarons, which are left out.", "The remaining notes are on the crystal's structure and ground state.", "In our tests on oxides, the gap in r²SCAN with a U missed measured ones by 0.5 eV on average, and was about as often too wide as too narrow.", "r²SCAN+U can choose the wrong magnetic order, or give one to a crystal that really has none."], "caution": "Some of these results are doubtful; see the notes after them.", "values": {"electron_mass_mₑ": 1.4, "electron_masses_by_direction_mₑ": {"along a": 0.63, "along c": 2.1, "along b": 18}, "electron_density_of_states_mass_mₑ": 1.2, "effective_density_of_conduction_states_at_300_K_per_cm3": 3.4e+19, "distance_to_the_next_conduction_band_of_its_spin_eV": 0.57, "distance_to_the_conduction_bottom_of_the_other_spin_eV": 0.53, "hole_mass_mₑ": 2.2, "hole_masses_by_direction_mₑ": {"along c": 1.4, "along a": 1.5, "along b": "over 50"}, "hole_density_of_states_mass_mₑ": 1.9, "effective_density_of_valence_states_at_300_K_per_cm3": 6.7e+19, "distance_to_the_next_valence_band_of_its_spin_eV": 1.54, "distance_to_the_valence_top_of_the_other_spin_eV": "over 3"}, "structure": {"cell": {"a": 4.216, "b": 8.398, "c": 8.52}, "sites": [["Mg", "1a", 0, 0, 0], ["Mg", "1c", 0, 0, 0.5], ["Mg", "2o", 0.5, 0.2499, 0], ["Mg", "2p", 0.5, 0.25, 0.5], ["Mg", "2s", 0.5, 0, 0.2497], ["Mg", "2t", 0.5, 0.5, 0.2459], ["Mg", "4u", 0, 0.2507, 0.2472], ["Zn", "1e", 0, 0.5, 0], ["Cr", "1g", 0, 0.5, 0.5], ["O", "1b", 0.5, 0, 0], ["O", "1d", 0.5, 0, 0.5], ["O", "1f", 0.5, 0.5, 0], ["O", "1h", 0.5, 0.5, 0.5], ["O", "2m", 0, 0.2424, 0], ["O", "2n", 0, 0.2516, 0.5], ["O", "2q", 0, 0, 0.2523], ["O", "2r", 0, 0.5, 0.2383], ["O", "4v", 0.5, 0.2505, 0.2505]], "relaxed_in": "r²SCAN+U (U = 1 eV on Cr)", "starting_structure": "a calculated one from the Materials Project"}, "ground_state": {"method": "r²SCAN+U", "program": "dft", "energy_above_hull_meV_per_atom": 55, "magnetic_order": "ferromagnetic", "kind_of_order_is_decided_in_this_method": false}, "notes_on_the_results": {"notes": ["Holes: 1.39 mₑ along c, 1.51 along a and 140 along b, with a harmonic mean of 2.16. Their density-of-states mass, that of one band with both spins which would hold as many carriers as all their valleys do, is 1.93 mₑ. At the edge's own wavevector, the next band of its spin lies 1.62 eV lower. Among the states within 0.1 eV of the edge, that vertical distance falls to about 1.54 eV. The other spin's edge lies about 3.32 eV lower.", "The gap of these bands, 0.57 eV, is well under HSE06's, 2.03, but HSE06 can overstate the gaps of such compounds, so either may be the nearer.", "The real crystal may be a metal, without these band edges.", "The remaining notes are on the crystal's structure and ground state.", "The magnetic order is undecided, since the lowest states are too close to rank with confidence.", "The gap depends on the order: in r²SCAN+U and on the same k-points, another state, with opposed spins and no net moment, has a gap that is 0.15 eV wider."]}, "run_times": {"this_property": ["r²SCAN+U single point with band energies, 5 runs (32 atoms, 192 k-points, spin-polarised): from 36 s (bands at 45 k-points) to 70 s (bands at 320 k-points) on 16 vCPUs (AMD EPYC), summing to 4.8 min.", "BoltzTraP2, band interpolation and Boltzmann transport (32 atoms, 2 bands, 419 irreducible k-points): 4 s on 4 vCPUs (AMD EPYC).", "Together these used 78 vCPU-minutes."]}}